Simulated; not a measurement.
{"material": "amorphous Zr₀.₉La₀.₁O₁.₄₂N₀.₃₅ on monolayer WS₂", "family": "amorphous insulators on monolayer channels", "design": {"channel": "WS2", "host": "Zr", "guest": "La", "share": 0.1, "nitrogen": 0.2}, "what": "one periodic stack of amorphous Zr₀.₉La₀.₁O₁.₄₂N₀.₃₅ and monolayer WS₂, with two interfaces", "formula": "La4W12Zr36H8N14O61S24", "method": "A stack is periodic, with one perfect trigonal prismatic sheet of 12 formula units between the two faces of a film of the insulator. The film was melted and quenched alone by the learned potential PET-MAD, with every mass set to 25 u, and four hydrogens on each face, which extra anions balance (two H₂O in an oxide). Restraints kept it within 21 Å, the anions apart, and each hydrogen on an anion near its face. That potential, with D3's dispersion, laid the sheet on the film and set the stack's height. Then r²SCAN+rVV10 relaxed its atoms for up to about eight steps at Γ, and r²SCAN at one other k-point lined up the sheet and the film's middle by the potentials at their atoms. The insulator's edges are medians over 6 cells of the glass alone, which PET-MAD quenched and r²SCAN relaxed. They are from PBE0 with 1/ε∞ of exact exchange, in one snapshot of PET-MAD's zero-point and 300 K vibrations. The sheet is cut from the 2H crystal, as r²SCAN+rVV10 relaxes that. Its edges are the free sheet's in HSE06, each moved as spin–orbit coupling moves r²SCAN's. The code is our DFT code, but for the crystal, the spin–orbit shifts and the glass's ε∞, which are VASP's.", "check_against_measurements": {"summary": "This method failed its check, against 20 barriers for holes by photoemission on MoS₂ and WS₂ of one or more layers. A change of insulator was 1.31 eV off (root mean square), where 0.5 was allowed and predicting no change gives 1.28. The values were 1.0 eV off, and the worst, one each of TiO₂ and ZnO, 2.5 eV. Three changes of channel on silica were 0.95 eV off, against 0.57. Six conduction edges by internal photoemission were from 0.4 eV too low to 1.4 eV too high. These figures are from before hydrogen was tethered to the anions in the melt. The channel's gap, which the barrier for electrons subtracts, is unchecked, as are the density, the permittivity and the bonds.", "properties": {}}, "caveats": ["The barriers rest on the dipoles of the film's faces, which the potential and the assumed amount of hydrogen set, and the standard errors leave that out. The potential feels no long-range field, and nothing keeps a film unpolarised. So a stack's barriers are for the film's middle, between faces whose own can differ by 2 eV. An insulator that is grown on a sheet may meet it quite differently, and its screening of the sheet's gap isn't included.", "A stack has a gap if r²SCAN gives it over 0.3 eV at its one k-point. The others are averaged in, and the mean is unsound if they are the majority.", "By our own rule, a cell is partly crystallised if its cations' strongest Bragg peak is over half a perfect crystal's. Glassy ones have 0.15 to 0.4 of it, and some lie between.", "The hybrid's gaps of these glasses can miss those of real films by about 2 eV either way. Silica's is 9.9 eV against a measured 8.9 (Afanas'ev and Stesmans, 2000).", "The quick quench leaves defects in some films, such as molecules of water, or silicon with under four anions."], "against_photoemission": "This very pair wasn't compared. In the check's ZrO₂ on monolayer WS₂, the barrier for holes is 0.57 eV below one group's measured value. Nitrogen moves the valence edge, and this design may miss by another amount.", "this_stack": {"electron_barrier_ev": 1.81, "hole_barrier_ev": 0.241, "r2scan_gap_at_one_k_point_ev": 1.591}, "mean_of_all_stacks": {"electron_barrier_ev": 1.649, "hole_barrier_ev": 0.398, "percent_with_a_gap": 100.0}, "partly_crystallised": false, "strongest_bragg_peak_of_the_cations": 0.286, "closest_pair_across_without_hydrogen": {"atoms": "S–O", "angstrom": 2.8}, "hydrogens_on_no_anion": 0, "quench_ps": 14.1, "structure_from_learned_potential": {"lattice_angstrom": [[10.97, 0.0, 0.0], [-5.485, 9.5, 0.0], [0.0, 0.0, 22.68]], "sites_fractional": [["W", 0.1452, 0.6521, 0.0792], ["S", 0.813, 0.3186, 0.0098], ["S", 0.8136, 0.3201, 0.1484], ["W", 0.3131, 0.987, 0.0799], ["S", 0.9779, 0.653, 0.0108], ["S", 0.9785, 0.6519, 0.1485], ["W", 0.1472, 0.1533, 0.0799], ["S", 0.8126, 0.8201, 0.0121], ["S", 0.8122, 0.8198, 0.148], ["W", 0.3122, 0.4853, 0.0793], ["S", 0.9811, 0.1527, 0.0111], ["S", 0.9811, 0.1547, 0.1486], ["W", 0.4793, 0.8189, 0.0795], ["S", 0.1463, 0.4865, 0.0101], ["S", 0.146, 0.4868, 0.148], ["W", 0.4791, 0.3188, 0.0788], ["S", 0.1459, 0.9857, 0.0112], ["S", 0.1466, 0.9868, 0.1491], ["W", 0.6451, 0.6513, 0.0796], ["S", 0.3121, 0.3186, 0.0101], ["S", 0.314, 0.3201, 0.1484], ["W", 0.8137, 0.9879, 0.0799], ["S", 0.4798, 0.6526, 0.0109], ["S", 0.4782, 0.6519, 0.1481], ["W", 0.6465, 0.1541, 0.0795], ["S", 0.3136, 0.8205, 0.0112], ["S", 0.3122, 0.819, 0.1482], ["W", 0.8122, 0.4848, 0.0789], ["S", 0.4792, 0.152, 0.0104], ["S", 0.4801, 0.1539, 0.1486], ["W", 0.9801, 0.8197, 0.0802], ["S", 0.6462, 0.4869, 0.0099], ["S", 0.6457, 0.4833, 0.1469], ["W", 0.9797, 0.3198, 0.0793], ["S", 0.6462, 0.986, 0.0117], ["S", 0.6446, 0.9867, 0.1474], ["La", 0.8448, 0.8292, 0.2907], ["O", 0.2868, 0.0414, 0.4108], ["Zr", 0.8218, 0.5079, 0.7201], ["Zr", 0.4565, 0.206, 0.6852], ["O", 0.8549, 0.977, 0.7811], ["N", 0.7044, 0.0299, 0.6872], ["Zr", 0.8957, 0.1817, 0.3275], ["O", 0.5677, 0.1888, 0.419], ["O", 0.2571, 0.2927, 0.4161], ["N", 0.9181, 0.0083, 0.3645], ["Zr", 0.2039, 0.4361, 0.3705], ["N", 0.4848, 0.3044, 0.3341], ["Zr", 0.5165, 0.9429, 0.7358], ["Zr", 0.5187, 0.0194, 0.47], ["O", 0.9534, 0.1662, 0.5018], ["Zr", 0.4496, 0.2869, 0.4284], ["O", 0.1451, 0.0627, 0.5626], ["O", 0.6249, 0.2806, 0.6252], ["Zr", 0.3718, 0.5221, 0.6342], ["O", 0.3204, 0.8267, 0.7883], ["O", 0.5616, 0.9223, 0.5653], ["N", 0.0528, 0.2376, 0.7001], ["O", 0.7715, 0.7965, 0.4852], ["Zr", 0.5556, 0.7461, 0.5297], ["N", 0.8903, 0.476, 0.4272], ["Zr", 0.9747, 0.629, 0.5951], ["N", 0.657, 0.4107, 0.8585], ["O", 0.8281, 0.1733, 0.4101], ["O", 0.3962, 0.7662, 0.6824], ["O", 0.5773, 0.8013, 0.7683], ["O", 0.9659, 0.945, 0.6657], ["Zr", 0.849, 0.9927, 0.4493], ["Zr", 0.2761, 0.0949, 0.8126], ["O", 0.4281, 0.5172, 0.7257], ["Zr", 0.6556, 0.8484, 0.8488], ["Zr", 0.9772, 0.0226, 0.8556], ["O", 0.0717, 0.0401, 0.4579], ["Zr", 0.218, 0.6235, 0.4948], ["Zr", 0.3262, 0.8463, 0.8776], ["O", 0.022, 0.4025, 0.3291], ["O", 0.4919, 0.8228, 0.8945], ["O", 0.1284, 0.4182, 0.4568], ["O", 0.3143, 0.8293, 0.4575], ["La", 0.7202, 0.7951, 0.6892], ["O", 0.0306, 0.2397, 0.8219], ["O", 0.8339, 0.8238, 0.8789], ["Zr", 0.6615, 0.1169, 0.6072], ["O", 0.798, 0.6155, 0.3475], ["O", 0.3843, 0.0472, 0.8726], ["O", 0.0255, 0.4817, 0.5472], ["O", 0.1095, 0.9505, 0.3068], ["O", 0.7444, 0.2626, 0.3083], ["N", 0.5718, 0.634, 0.5988], ["O", 0.1269, 0.7312, 0.8941], ["N", 0.6018, 0.4918, 0.4377], ["O", 0.479, 0.9416, 0.369], ["O", 0.3406, 0.3067, 0.7988], ["Zr", 0.1893, 0.9479, 0.4952], ["O", 0.1723, 0.1197, 0.8803], ["O", 0.4641, 0.1051, 0.7646], ["O", 0.1996, 0.5059, 0.684], ["O", 0.5499, 0.6177, 0.8621], ["O", 0.8656, 0.2037, 0.6013], ["O", 0.0564, 0.7914, 0.4321], ["O", 0.0625, 0.6785, 0.3183], ["N", 0.1966, 0.3467, 0.5859], ["O", 0.6642, 0.0642, 0.8091], ["O", 0.8104, 0.0353, 0.8991], ["O", 0.9353, 0.4742, 0.6576], ["O", 0.7481, 0.6444, 0.7671], ["Zr", 0.551, 0.4876, 0.7916], ["O", 0.6903, 0.1892, 0.5165], ["O", 0.4025, 0.5472, 0.3416], ["Zr", 0.8574, 0.1498, 0.7466], ["Zr", 0.1997, 0.6635, 0.7334], ["Zr", 0.17, 0.2418, 0.5072], ["N", 0.6098, 0.3661, 0.7402], ["Zr", 0.2145, 0.3824, 0.759], ["La", 0.9139, 0.6712, 0.86], ["Zr", 0.1329, 0.0966, 0.3701], ["O", 0.1493, 0.7655, 0.5445], ["O", 0.1152, 0.2456, 0.3214], ["Zr", 0.1437, 0.1419, 0.6451], ["Zr", 0.8223, 0.6339, 0.4518], ["O", 0.3853, 0.014, 0.5372], ["Zr", 0.0374, 0.3672, 0.6249], ["O", 0.6455, 0.6089, 0.2564], ["O", 0.461, 0.0228, 0.6571], ["N", 0.8225, 0.5778, 0.5359], ["O", 0.831, 0.3298, 0.7659], ["O", 0.4161, 0.6375, 0.4629], ["Zr", 0.5387, 0.1523, 0.3298], ["Zr", 0.888, 0.321, 0.4802], ["O", 0.3515, 0.9859, 0.284], ["Zr", 0.4825, 0.7573, 0.3868], ["Zr", 0.332, 0.8401, 0.6062], ["Zr", 0.5798, 0.5262, 0.3425], ["Zr", 0.8959, 0.4904, 0.3406], ["La", 0.5871, 0.4282, 0.5613], ["O", 0.6501, 0.758, 0.3555], ["O", 0.6202, 0.9064, 0.4552], ["Zr", 0.0599, 0.8601, 0.7127], ["N", 0.3346, 0.661, 0.5689], ["O", 0.3836, 0.3207, 0.6431], ["O", 0.005, 0.6504, 0.764], ["O", 0.0727, 0.9175, 0.8039], ["O", 0.7912, 0.0228, 0.2657], ["Zr", 0.2112, 0.8191, 0.3694], ["Zr", 0.6436, 0.2462, 0.8079], ["O", 0.8619, 0.6671, 0.662], ["O", 0.3742, 0.2664, 0.5115], ["O", 0.2542, 0.6522, 0.3775], ["N", 0.1565, 0.7753, 0.6624], ["N", 0.2324, 0.0718, 0.7091], ["O", 0.1886, 0.5242, 0.798], ["H", 0.3567, 0.9361, 0.2499], ["H", 0.192, 0.9707, 0.2822], ["H", 0.5755, 0.6039, 0.2292], ["H", 0.7482, 0.0302, 0.2296], ["H", 0.6306, 0.4085, 0.9019], ["H", 0.7932, 0.1125, 0.896], ["H", 0.4776, 0.5921, 0.8913], ["H", 0.0388, 0.3087, 0.8504]]}, "structure_after_r2scan": {"lattice_angstrom": [[10.97, 0.0, 0.0], [-5.485, 9.5, 0.0], [0.0, 0.0, 22.68]], "sites_fractional": [["W", 0.1206, 0.6578, 0.0805], ["S", 0.7881, 0.3244, 0.0109], ["S", 0.7886, 0.325, 0.1497], ["W", 0.288, 0.9916, 0.0805], ["S", 0.9532, 0.6584, 0.0116], ["S", 0.9535, 0.6573, 0.1503], ["W", 0.1223, 0.1585, 0.0805], ["S", 0.7874, 0.8253, 0.0125], ["S", 0.7884, 0.8261, 0.1498], ["W", 0.2875, 0.4909, 0.0811], ["S", 0.9562, 0.1588, 0.0115], ["S", 0.9571, 0.1604, 0.1495], ["W", 0.4549, 0.8246, 0.081], ["S", 0.1222, 0.4922, 0.0112], ["S", 0.121, 0.4918, 0.1502], ["W", 0.454, 0.3241, 0.0799], ["S", 0.1209, 0.9908, 0.0113], ["S", 0.1218, 0.992, 0.15], ["W", 0.6212, 0.6572, 0.0814], ["S", 0.2875, 0.3252, 0.0109], ["S", 0.2885, 0.3244, 0.1501], ["W", 0.7889, 0.9933, 0.0809], ["S", 0.455, 0.6574, 0.0123], ["S", 0.4543, 0.6575, 0.1504], ["W", 0.621, 0.1587, 0.0805], ["S", 0.2889, 0.8247, 0.0118], ["S", 0.2872, 0.8245, 0.1498], ["W", 0.7875, 0.4909, 0.0804], ["S", 0.4544, 0.1578, 0.0108], ["S", 0.4545, 0.1587, 0.1497], ["W", 0.9547, 0.8251, 0.0811], ["S", 0.6214, 0.4922, 0.0111], ["S", 0.6202, 0.4878, 0.1489], ["W", 0.9557, 0.3257, 0.0804], ["S", 0.6211, 0.9915, 0.0118], ["S", 0.6208, 0.9927, 0.1497], ["La", 0.8594, 0.8338, 0.2933], ["O", 0.3069, 0.0457, 0.4079], ["Zr", 0.8158, 0.4957, 0.7141], ["Zr", 0.4606, 0.2018, 0.69], ["O", 0.8539, 0.9735, 0.7745], ["N", 0.6854, 0.9978, 0.6851], ["Zr", 0.914, 0.1844, 0.3274], ["O", 0.5888, 0.1948, 0.4248], ["O", 0.2805, 0.302, 0.414], ["N", 0.9411, 0.0167, 0.3635], ["Zr", 0.2241, 0.4405, 0.3687], ["N", 0.5024, 0.3046, 0.3359], ["Zr", 0.506, 0.9293, 0.7369], ["Zr", 0.5376, 0.0178, 0.4733], ["O", 0.9633, 0.1668, 0.5077], ["Zr", 0.4705, 0.2947, 0.4313], ["O", 0.1576, 0.0617, 0.5606], ["O", 0.6459, 0.2893, 0.6343], ["Zr", 0.3777, 0.5013, 0.6368], ["O", 0.2947, 0.8171, 0.7821], ["O", 0.555, 0.9235, 0.5655], ["N", 0.0699, 0.2327, 0.6996], ["O", 0.8346, 0.808, 0.478], ["Zr", 0.5344, 0.7376, 0.5352], ["N", 0.9232, 0.4843, 0.4215], ["Zr", 0.9828, 0.6251, 0.5919], ["N", 0.6681, 0.4059, 0.8595], ["O", 0.8414, 0.1722, 0.4103], ["O", 0.3817, 0.762, 0.681], ["O", 0.5642, 0.7883, 0.7702], ["O", 0.9709, 0.932, 0.6642], ["Zr", 0.8717, 0.9946, 0.4502], ["Zr", 0.2749, 0.0914, 0.8184], ["O", 0.4342, 0.5082, 0.7266], ["Zr", 0.648, 0.8469, 0.8493], ["Zr", 0.9705, 0.0231, 0.8508], ["O", 0.097, 0.0561, 0.4551], ["Zr", 0.22, 0.6218, 0.4893], ["Zr", 0.3025, 0.8162, 0.8713], ["O", 0.043, 0.405, 0.3248], ["O", 0.4774, 0.8115, 0.8929], ["O", 0.138, 0.4129, 0.4555], ["O", 0.3384, 0.8328, 0.4587], ["La", 0.7152, 0.784, 0.6903], ["O", 0.0183, 0.2362, 0.8163], ["O", 0.8283, 0.8253, 0.8768], ["Zr", 0.6625, 0.1149, 0.6113], ["O", 0.8134, 0.612, 0.3405], ["O", 0.3532, 0.0142, 0.8778], ["O", 0.0323, 0.4745, 0.5469], ["O", 0.1269, 0.9583, 0.3022], ["O", 0.7624, 0.2643, 0.3092], ["N", 0.5715, 0.631, 0.5997], ["O", 0.1086, 0.6989, 0.8957], ["N", 0.6207, 0.5003, 0.434], ["O", 0.512, 0.9478, 0.3735], ["O", 0.3451, 0.3077, 0.8046], ["Zr", 0.2026, 0.9541, 0.493], ["O", 0.1622, 0.1215, 0.8807], ["O", 0.464, 0.0987, 0.7703], ["O", 0.2115, 0.4973, 0.6823], ["O", 0.5541, 0.6146, 0.8646], ["O", 0.8653, 0.2099, 0.6291], ["O", 0.0803, 0.7957, 0.4273], ["O", 0.0894, 0.6865, 0.3134], ["N", 0.2044, 0.3381, 0.5867], ["O", 0.6624, 0.0537, 0.8075], ["O", 0.8065, 0.0356, 0.8979], ["O", 0.9808, 0.4991, 0.6632], ["O", 0.7472, 0.6363, 0.7635], ["Zr", 0.5519, 0.48, 0.7945], ["O", 0.7114, 0.1872, 0.5223], ["O", 0.4217, 0.5576, 0.3391], ["Zr", 0.8607, 0.1437, 0.7325], ["Zr", 0.1812, 0.6476, 0.7241], ["Zr", 0.1854, 0.2499, 0.5044], ["N", 0.6104, 0.3592, 0.7444], ["Zr", 0.2166, 0.3785, 0.7608], ["La", 0.9082, 0.6697, 0.8557], ["Zr", 0.158, 0.1056, 0.3665], ["O", 0.1538, 0.766, 0.5401], ["O", 0.1372, 0.2515, 0.3187], ["Zr", 0.1538, 0.1385, 0.643], ["Zr", 0.8421, 0.6351, 0.4468], ["O", 0.3952, 0.0227, 0.5349], ["Zr", 0.0519, 0.3706, 0.6228], ["O", 0.6476, 0.6271, 0.2557], ["O", 0.4617, 0.0247, 0.6574], ["N", 0.8381, 0.558, 0.5271], ["O", 0.8297, 0.3164, 0.7568], ["O", 0.4198, 0.6275, 0.4636], ["Zr", 0.5597, 0.154, 0.3352], ["Zr", 0.8984, 0.3233, 0.4766], ["O", 0.3725, 0.9851, 0.2893], ["Zr", 0.5026, 0.7575, 0.3907], ["Zr", 0.3318, 0.8423, 0.6037], ["Zr", 0.5952, 0.5251, 0.3413], ["Zr", 0.9218, 0.4972, 0.3351], ["La", 0.6166, 0.441, 0.5656], ["O", 0.6728, 0.761, 0.3615], ["O", 0.6379, 0.8956, 0.4628], ["Zr", 0.0731, 0.8685, 0.7156], ["N", 0.33, 0.6578, 0.5675], ["O", 0.3892, 0.3112, 0.6438], ["O", 0.9953, 0.6492, 0.7591], ["O", 0.0722, 0.9161, 0.8073], ["O", 0.8008, 0.0243, 0.2661], ["Zr", 0.2316, 0.8233, 0.3682], ["Zr", 0.6539, 0.2414, 0.8069], ["O", 0.8173, 0.6113, 0.6462], ["O", 0.3933, 0.2857, 0.513], ["O", 0.2665, 0.6522, 0.3818], ["N", 0.1515, 0.7805, 0.657], ["N", 0.2384, 0.0736, 0.7135], ["O", 0.1841, 0.5228, 0.794], ["H", 0.3827, 0.9336, 0.2571], ["H", 0.2094, 0.972, 0.2797], ["H", 0.5698, 0.6399, 0.2445], ["H", 0.7389, 0.0286, 0.2368], ["H", 0.6469, 0.4062, 0.9032], ["H", 0.7956, 0.1153, 0.8889], ["H", 0.471, 0.5849, 0.8882], ["H", 0.014, 0.3072, 0.8398]]}, "definitions": "The barrier for holes is the channel's valence edge less the insulator's, and that for electrons is the insulator's conduction edge less the channel's. By our own rule, the glass's valence edge passes over one filled level for every 20 anions, which in oxides usually puts it 0.2 to 0.7 eV under the highest, and with nitrogen can put it further. Its conduction edge passes over up to as many empty levels that are spread over fewer than ten atoms.", "run_times": ["r²SCAN and HSE06 on the channel in our DFT code, 2 runs (3 to 12 atoms): 22 to 28 s each on 16 vCPUs (AMD EPYC, Intel Xeon).", "melt, quench and vibrations of the glass with PET-MAD, 6 runs (108 atoms): 1,938 to 2,370 s each on 4 vCPUs (AMD EPYC).", "r²SCAN relaxation of the glass in our DFT code, 6 runs (108 atoms): 148 to 864 s each on 16 vCPUs (AMD EPYC, Intel Xeon).", "levels of the glass in our DFT code, once with HSE06 and twice with dielectric-dependent PBE0, 6 runs (108 atoms): 274 to 532 s each on 16 vCPUs (AMD EPYC, Intel Xeon).", "melt and quench of the film with PET-MAD, 16 runs (123 atoms): 1,666 to 1,966 s each on 4 vCPUs (AMD EPYC).", "relaxation of the sheet on the film with PET-MAD and D3, 16 runs (159 atoms): 408 to 501 s each on 4 vCPUs (AMD EPYC).", "r²SCAN+rVV10 relaxation of the stack in our DFT code, 16 runs (159 atoms): 70 to 209 s each on 16 vCPUs (AMD EPYC, Intel Xeon)."]}